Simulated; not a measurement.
{"formula": "Ti2MnPt9", "space_group": "P4/mmm", "property": "plasma frequency and Fermi velocity", "method": {"name": "r²SCAN", "program": "The DFT code and BoltzTraP2 26.3.1", "known_error": "In our tests on 28 metals, its plasma frequencies missed the measured ones by 13% in the median and were mostly too high, most of all in the magnets Fe and FeSn, at 1.7 and 2.6 times the measured."}, "notes": ["BoltzTraP2 interpolated the bands from 1734 irreducible k-points. The sums over the Fermi surface are at 300 K, without spin–orbit coupling, averaged over magnetic domains. The plasma frequency is Drude's, unscreened. All electrons are taken to have one mean free path λ, which isn't calculated. Correlations that make electrons heavier are left out.", "These are the figures of the magnetic order that is given, and can change much with that order.", "The remaining notes are on the crystal's structure and ground state.", "r²SCAN can give a metal moments that are too large, or that the real one lacks, and can choose the wrong order."], "caution": "The crystal's structure or ground state is in some doubt; see the notes after the results.", "structure": {"cell": {"a": 3.92, "c": 11.743}, "sites": [["Ti", "2g", 0, 0, 0.3286], ["Mn", "1a", 0, 0, 0], ["Pt", "1c", 0.5, 0.5, 0], ["Pt", "2e", 0, 0.5, 0.5], ["Pt", "2h", 0.5, 0.5, 0.3349], ["Pt", "4i", 0, 0.5, 0.1703]], "relaxed_in": "r²SCAN", "starting_structure": "a calculated one from the Alexandria database"}, "values": {"plasma_frequency_eV": 3.28, "rms_fermi_velocity_1e5_m_per_s": 3.28, "resistivity_times_mean_free_path_1e-16_ohm_m2": 17.3, "lowest_plasma_frequency_eV": 3.11, "highest_plasma_frequency_eV": 3.37, "resistivity_times_mean_free_path_along_best_axis_1e-16_ohm_m2": 16.4, "resistivity_times_mean_free_path_along_worst_axis_1e-16_ohm_m2": 19.4}, "ground_state": {"method": "r²SCAN", "program": "dft", "energy_above_hull_meV_per_atom": 0, "magnetic_order": "antiferromagnetic", "kind_of_order_is_decided_in_this_method": false}, "notes_on_the_results": {"notes": ["The plasma frequency is 3.37 eV in the ab plane and 3.11 along c, with a root mean square of 3.28. On their own k-mesh, these sums have 0.58 states per eV and atom at the Fermi level.", "The resistivity times λ is 16.4 × 10⁻¹⁶ Ω m² in the ab plane and 19.4 along c, with a harmonic mean of 17.3.", "The remaining notes are on the crystal's structure and ground state.", "The magnetic order is undecided, since the lowest states are too close to rank with confidence."]}, "run_times": {"this_property": ["r²SCAN single point with band energies, 22 runs (24 atoms, 300 k-points, spin-polarised): from 77 s (bands at 50 k-points) to 2.9 min (bands at 248 k-points) on 16 vCPUs (AMD EPYC), summing to 48 min.", "BoltzTraP2, band interpolation and Boltzmann transport, 5 runs (24 atoms, 22 bands): from 4 s (50 irreducible k-points) to 26 s (1,734 irreducible k-points) on 4 vCPUs (AMD EPYC), summing to 52 s.", "Together these used 13 vCPU-hours."]}}